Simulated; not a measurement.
{"formula": "Zr5Si3", "space_group": "P6_3/mcm", "property": "relaxed structure and ground state", "method": {"name": "revPBE+D3", "program": "dft", "in_general": "The crystal is relaxed with density functional theory in a plane-wave PAW code, using revPBE+D3, with spin. That is revPBE, a GGA functional, with the D3(BJ) correction for dispersion forces. DFT starts from a learned potential's guess (PET-MAD or PET-OMat) where that lies near the starting structure, and from the starting structure too where the guess goes far. A few collinear magnetic orders are tried wherever a moment survives, and the relaxation keeps the starting symmetry unless such an order lowers it. All this is at 0 K, for perfectly ordered crystals, without zero-point energy, spin–orbit coupling or a Hubbard U."}, "structure": {"cell": {"a": 7.879, "c": 5.462}, "sites": [["Zr", "4d", "1/3", "2/3", 0], ["Zr", "6g", 0.2507, 0, 0.25], ["Si", "6g", 0.6091, 0, 0.25]], "relaxed_in": "revPBE+D3", "starting_structure": "a measured one from the Crystallography Open Database", "before_relaxation": {"space_group": "P6_3/mcm", "cell": {"a": 7.886, "c": 5.558}, "sites": [["Zr", "4d", "1/3", "2/3", 0], ["Zr", "6g", 0.25, 0, 0.25], ["Si", "6g", 0.61, 0, 0.25]]}}, "values": {"volume_Å3_per_atom": 18.35, "density_g_per_cm3": 6.11, "formation_energy_eV_per_atom": -0.943, "band_gap_eV": 0.0, "magnetic_order": "none"}, "measured": ["Measured at an unlisted temperature: a = 7.886 Å and c = 5.558 Å (Monatshefte für Chemie 84, 677, 1953; COD 1540890). The relaxed volume is 1.9% smaller. In the measured cell, the relaxed fractional coordinates put every atom within 0.01 Å of its measured place."], "notes_on_the_results": {"notes": ["Relaxed Zr₅Si₃: space group P6_3/mcm, 16 atoms in the primitive cell, 18.35 Å³ per atom, 6.11 g/cm³", "Neighbours: Zr1 has 8 Zr (2 at 2.73 and 6 at 3.30 Å) and 6 Si at 2.79 Å. Zr2 has 5 Si (2 at 2.70, 1 at 2.82 and 2 at 2.95 Å) and 10 Zr (4 at 3.30, 4 at 3.37 and 2 at 3.42 Å). Si has 9 Zr at 2.70 to 2.95 Å. The shortest Si–Si distance is 3.23 Å.", "Formation energy: −0.943 eV per atom, from hcp Zr (space group P6_3/mmc) and Si (space group Fd-3m).", "Magnetism: no moments. No lower state came from starting with parallel or opposed spins.", "Band gap (revPBE+D3): none, so it is a metal. The density of states at the Fermi level, averaged over about 0.1 eV, is 0.38 per eV per atom."]}, "run_times": {"this_calculation": ["revPBE+D3 single point, 11 runs (16 atoms): from 4 s (175 k-points, light settings) to 31 s (175 k-points, spin-polarised, light settings) on 4 vCPUs (AMD EPYC), summing to 2.8 min.", "revPBE+D3 single point, 2 runs (32 atoms, spin-polarised, light settings): 35 s (100 k-points) and 57 s (126 k-points) on 16 vCPUs.", "revPBE+D3 relaxation (16 atoms, 175 k-points, 5 steps): 17 s on 16 vCPUs (AMD EPYC).", "revPBE+D3 single point with band energies (16 atoms, 175 k-points, bands at 96 k-points): 6 s on 16 vCPUs (AMD EPYC).", "s-dftd3, D3 dispersion energies at several volumes (16 atoms): 1 s on 4 vCPUs (Intel Xeon).", "Together these used 42 vCPU-minutes."]}}